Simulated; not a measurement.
{"formula": "CaSi2O5", "space_group": "P-1", "property": "surface energy and band edges", "of": {"face": "(1 0 0)", "terminations": ["O, with Si at 0.16 Å, O at 0.32 Å and O at 0.61 Å beneath it as cut", "O, with CaO at 0.30 Å beneath it as cut"]}, "method": {"name": "r²SCAN on a slab, with HSE06 for the band edges that are marked so", "program": "dft", "known_error": "In our tests on ten faces, ionisation energies were on average 0.4 eV off in HSE06 and 0.8 in r²SCAN, and up to 1.1 and 1.7 too low (MgO), and seven faces' affinities 0.3 and 0.4 eV off on average, and up to 0.9 and 1.2; the surface energy is untested."}, "notes": ["The band edges are the crystal's own, and leave out the face's states in the gap, which either side may hold.", "The cut breaks 11.7 Ca–O (2.36 to 2.92 Å) and 5.9 Si–O (1.64 to 1.84 Å) bonds per nm², for the two new faces together.", "The slab's two sides differ, so its energy and stress are their means, and any pair of numbers is in the order of the terminations.", "The slab is bare and stoichiometric. A learned potential (PET-OMat) chose its cut and starting positions, from which r²SCAN relaxed it, with its middle held. A reconstruction may have been missed.", "The remaining notes are on the crystal's structure and ground state.", "The measured crystal that matches it was made under high pressure, and may be only metastable at normal pressure.", "The gap in r²SCAN is typically 20 to 30% too narrow, by our tests."], "caution": "Some of these results are doubtful; see the notes after them.", "structure": {"cell": {"a": 6.52, "b": 7.243, "c": 7.55, "alpha": 69.52, "beta": 81.62, "gamma": 84.79}, "sites": [["Ca", "2i", 0.113, 0.5291, 0.2134], ["Ca", "2i", 0.318, 0.9587, 0.3202], ["Si", "1a", 0, 0, 0], ["Si", "1h", 0.5, 0.5, 0.5], ["Si", "2i", 0.1581, 0.1841, 0.5785], ["Si", "2i", 0.3, 0.7468, 0.778], ["Si", "2i", 0.3739, 0.3015, 0.93], ["O", "2i", 0.025, 0.8477, 0.2417], ["O", "2i", 0.0696, 0.199, 0.387], ["O", "2i", 0.1204, 0.8054, 0.9339], ["O", "2i", 0.2167, 0.496, 0.9002], ["O", "2i", 0.2496, 0.3998, 0.5386], ["O", "2i", 0.2537, 0.1002, 0.9853], ["O", "2i", 0.3263, 0.9985, 0.6338], ["O", "2i", 0.3846, 0.6893, 0.5809], ["O", "2i", 0.4499, 0.6573, 0.2554], ["O", "2i", 0.4779, 0.2761, 0.1231]], "relaxed_in": "r²SCAN", "starting_structure": "a measured one from the Crystallography Open Database", "slab": {"atoms": 96, "thickness_A": 19.3, "surface_cell": {"a": 7.24, "b": 7.55, "gamma": 69.5}}}, "values": {"mean_surface_energy_J_per_m2": 1.23, "ionisation_energy_eV": [7.3, 6.55], "electron_affinity_eV": [1.44, 0.69], "ionisation_energy_hse06_eV": [8.12, 7.34], "electron_affinity_hse06_eV": [1.18, 0.4], "filled_surface_states_above_valence_top_eV": 1.03, "empty_surface_states_below_conduction_bottom_eV": 1.35, "mean_tensile_surface_stress_averaged_over_directions_N_per_m": -0.4, "outer_atoms_move_out_from_slab_middle_A": [{"O": -0.01}, {"O": 0.0}]}, "ground_state": {"method": "r²SCAN", "program": "dft", "energy_above_hull_meV_per_atom": 62, "magnetic_order": "none"}, "notes_on_the_results": {"notes": ["The face's states suggest that broken Si–O bonds are left dangling, and a face that rebonds can have a far lower energy and other band edges."]}, "run_times": {"this_property": ["The learned potential PET-OMat, first guess at the structure, which DFT may not use (32 atoms): 10 s on 4 vCPUs (Intel Xeon).", "The learned potential PET-OMat, screening and relaxations of candidate slabs, 6 runs: from 6.1 min (at most 128 atoms, 1 face) to 16 min (at most 128 atoms, 16 faces) on 16 vCPUs, summing to 54 min.", "r²SCAN relaxation in a fixed cell, 7 runs (cell with vacuum): from 25 s (64 atoms, 6 k-points, 6 steps) to 3.2 min (128 atoms, 4 k-points, 6 steps) on 16 vCPUs, summing to 9.2 min.", "r²SCAN single point, 2 runs: 15 s (32 atoms, 48 k-points) and 2.2 min (128 atoms, 6 k-points, cell with vacuum) on 4 vCPUs.", "r²SCAN single point, 19 runs: from 7 s (32 atoms, 36 k-points) to 5.7 min (96 atoms, 72 k-points, cell with vacuum) on 16 vCPUs (AMD EPYC), summing to 21 min.", "r²SCAN single point with band energies, 3 runs (cell with vacuum): from 61 s (96 atoms, 12 k-points, bands at 20 k-points) to 3.8 min (192 atoms, 6 k-points, bands at 17 k-points) on 16 vCPUs (AMD EPYC), summing to 6.5 min.", "r²SCAN single point with band energies, 2 runs (32 atoms, bands at 1 k-point): 13 s (18 k-points) and 14 s (24 k-points) on 4 vCPUs.", "HSE06 single point with band energies (32 atoms, 18 k-points, bands at 2 k-points): 30 s on 16 vCPUs (Intel Xeon).", "HSE06 single point, 2 runs (64 atoms, 4 k-points, cell with vacuum): 9.9 to 11 min each on 16 vCPUs (AMD EPYC).", "Together these used 30 vCPU-hours.", "These runs were for 6 cuts of its faces together."]}}